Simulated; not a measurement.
{"material": "amorphous Si₅₇Al₂₄Zr₁₀B₉ oxynitride with 16% N", "nominal_atomic_percent": {"Al": 8.89, "B": 3.33, "N": 10.07, "O": 52.88, "Si": 21.12, "Zr": 3.7}, "how_its_cells_were_made": "The learned potential PET-MAD-S 1.6 cooled 6 melts of about 99 atoms (starting temperature 3800 to 4400 K) at 100 to 120 K/ps, with its pressure corrected to DFT's, to 45% of their starting temperature, and then to 300 K in a few ps. VASP, in r²SCAN+rVV10 without spin, then relaxed each glass's atoms and volume at 0 K. Springs kept the hot anions from pairing. So fast a quench leaves more disorder than a real glass has, and the composition may really crystallise or unmix.", "caution": "Some of these results are doubtful; see the notes after them.", "cell": "Number 1 of 6. One cell's values scatter about the glass's.", "atoms_in_the_cell": {"Al": 9, "B": 3, "N": 10, "O": 53, "Si": 21, "Zr": 4}, "structure": {"method": "A learned potential's quench, last relaxed in r²SCAN+rVV10 by our DFT code.", "cubic_cell_side_angstrom": 10.813, "positions_angstrom": {"Al": [[2.64, 5.86, 8.5], [10.41, 9.7, 6.29], [3.8, 1.32, 4.22], [6.33, 6.28, 1.87], [10.73, 5.38, 8.71], [6.21, 2.08, 3.4], [5.16, 10.52, 6.85], [7.77, 5.58, 9.49], [2.3, 1.17, 6.38]], "B": [[4.81, 10.75, 1.89], [1.12, 0.35, 4.2], [1.45, 7.64, 6.22]], "N": [[2.55, 4.68, 3.51], [8.85, 3.89, 6.5], [5.55, 7.87, 1.43], [2.31, 7.22, 7.16], [5.05, 0.66, 3.06], [0.48, 0.27, 10.42], [3.65, 10.06, 1.34], [1.61, 8.81, 0.01], [9.21, 4.54, 9.25], [0.65, 8.3, 5.36]], "O": [[8.05, 8.75, 0.94], [9.17, 8.64, 7.02], [8.21, 1.99, 8.35], [6.03, 10.52, 1.06], [0.09, 0.17, 3.3], [0.62, 6.49, 3.21], [0.78, 4.5, 1.49], [2.43, 2.55, 5.24], [8.66, 0.36, 2.36], [5.57, 0.51, 8.35], [9.88, 2.47, 1.35], [2.26, 1.81, 7.93], [0.48, 2.9, 3.54], [9.34, 6.01, 4.8], [2.34, 9.68, 8.41], [5.2, 5.23, 2.57], [1.38, 4.49, 8.11], [6.92, 5.12, 5.05], [7.66, 6.54, 2.92], [8.05, 1.28, 10.8], [2.31, 0.55, 3.61], [3.95, 4.76, 8.3], [8.97, 10.1, 4.93], [10.31, 6.12, 7.22], [0.89, 0.27, 5.56], [1.11, 6.26, 9.7], [4.54, 8.95, 7.26], [7.37, 7.75, 5.25], [7.15, 9.39, 3.27], [9.89, 8.66, 3.07], [3.57, 7.42, 9.35], [7.1, 2.44, 4.84], [6.03, 3.6, 6.94], [10.63, 2.53, 8.43], [10.66, 8.44, 9.22], [8.45, 7.35, 9.46], [10.13, 7.11, 0.62], [4.62, 2.98, 3.77], [6.4, 5.67, 8.53], [0.59, 4.52, 5.51], [2.01, 3.18, 10.11], [1.63, 8.85, 2.81], [6.48, 10.24, 5.77], [5.87, 3.33, 9.53], [4.08, 1.53, 10.71], [2.59, 6.48, 1.39], [3.7, 3.67, 1.31], [3.89, 0.58, 5.89], [10.81, 10.47, 7.92], [8.43, 9.93, 9.23], [1.75, 1.95, 1.43], [7.55, 6.05, 0.44], [7.22, 2.57, 2.07]], "Si": [[7.21, 3.71, 5.82], [1.65, 5.6, 2.36], [0.52, 8.05, 3.62], [6.65, 9.13, 1.71], [2.98, 2.55, 0.42], [4.06, 4.18, 2.82], [1.43, 2.94, 8.63], [0.49, 2.96, 1.92], [0.98, 9.88, 9.33], [1.54, 3.7, 4.52], [3.29, 8.4, 8.03], [8.56, 7.36, 0.37], [0.57, 7.58, 10.51], [7.79, 6.36, 4.49], [9.45, 10.2, 3.33], [8.44, 1.73, 1.49], [5.5, 4.35, 8.3], [9.97, 5.14, 5.99], [7.37, 9.31, 4.89], [9.08, 8.64, 8.58], [9.1, 3.3, 8.09]], "Zr": [[9.56, 0.77, 9.39], [1.69, 10.43, 1.49], [3.63, 8.05, 0.65], [5.99, 1.41, 9.94]]}}, "density": {"method": "The volume that VASP's r²SCAN+rVV10 gave after the learned potential's quench.", "known_error": "It was 4% from the measured density (root mean square) in 45 oxide glasses and dense films.", "g_per_cm3": 2.91}, "thermal_conductivity": {"method": "Calculated by the harmonic theory of Allen and Feldman, in r²SCAN+rVV10 without spin, by our plane-wave PAW DFT code. That relaxed the cell's atoms again at its volume, to 0.003 eV/Å, and found its force constants by perturbation theory, at 500 eV and Γ. They were interpolated to 4×4×4 wavevectors, with the long-ranged forces of the Born charges. A mode's diffusivity sums its couplings to the others by the heat flux, and we gave that sum's delta function a Gaussian's standard deviation of 1.5 meV, which is four spacings of the lower half of the modes. The modes have Bose–Einstein statistics, and the structure is frozen at every temperature. Anharmonicity, the long free paths of sound waves, any electrons' heat and a film's interfaces are left out.", "known_error": "It usually reads low, and it failed its check on films. For about 55 bulk oxide glasses at room temperature, it gave a median 0.8 of the measured value, and 0.65 to 1.1 for eight in ten. About a quarter of those were measured as diffusivities, which we multiplied by our own heat capacities. For 19 oxide and nitride films the median was 0.8 too, but that range was 0.5 to 1.6, and it predicted the changes between one laboratory's films no better than assuming none. In–Zn and In–Ga–Zn oxides read 0.45 to 0.75, and no oxide of Hf or Zr could be checked. Other temperatures are nearly unchecked, and the cold values can be much lower still, as Si₃N₄'s was at 100 K.", "at_300_k_w_per_m_k": 0.92, "along_x_y_and_z_at_300_k_w_per_m_k": [1.0, 0.851, 0.908], "by_temperature_w_per_m_k": {"100 K": 0.428, "150 K": 0.615, "200 K": 0.749, "250 K": 0.846, "300 K": 0.92, "400 K": 1.02, "500 K": 1.08, "600 K": 1.12}}, "dielectric_response": {"method": "Perturbation theory in r²SCAN+rVV10 by our DFT code, on a shifted 2×2×2 mesh, with the ions' part from the harmonic modes at Γ. One soft mode can dominate that part in a cell.", "known_error": "These weren't themselves checked against measurements. In 356 oxide cells both constants were a median 2% above those of a method in VASP, whose static constant erred by about 25% against measured oxides. That one was 1.6 to 1.8 times too high for five of nine films with much La or Zr, and only 0.4 to 0.6 of the four highest measured constants, those of Nb₂O₅, SrTa₂O₆, LaLuO₃ and a bismuth borate.", "electronic_dielectric_constant": 2.86, "static_dielectric_constant": 6.87, "mean_born_charges_e": {"Al": 2.84, "B": 2.01, "N": -2.18, "O": -1.81, "Si": 3.28, "Zr": 4.3}}, "notes_on_the_results": {"caution": ["In this cell, as last relaxed in r²SCAN+rVV10 by our DFT code, boron has only two neighbours within 2 Å at 1 of 3 sites. The learned potential's fast quench often leaves such atoms, which a real glass needn't have. In r²SCAN+rVV10, cells with them typically have a harmonic mode at 1,800 to 2,100 cm⁻¹, which cells without them lack."]}, "run_times": ["r²SCAN+rVV10 relaxation, perturbation theory with a field and Allen–Feldman sums in our DFT code (100 atoms): 375 s on 16 vCPUs (AMD EPYC)."]}